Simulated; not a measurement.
{"formula": "InCrO4F", "space_group": "C2/m", "property": "surface energy and band edges", "of": {"face": "(0 0 1)", "termination": "F, with InO2 at 1.05 Å beneath it as cut"}, "method": {"name": "r²SCAN on a slab, with HSE06 for the band edges that are marked so", "program": "dft", "known_error": "In our tests on ten faces, ionisation energies were on average 0.4 eV off in HSE06 and 0.8 in r²SCAN, and up to 1.1 and 1.7 too low (MgO), and seven faces' affinities 0.3 and 0.4 eV off on average, and up to 0.9 and 1.2; the surface energy is untested."}, "notes": ["The band edges are the crystal's own, and leave out the face's states in the gap.", "The cut breaks 6.7 In–F (2.10 Å) bonds per nm², for the two new faces together.", "The slab is bare and stoichiometric. A learned potential (PET-OMat) chose its cut and starting positions, from which r²SCAN relaxed it, with its middle held. A reconstruction may have been missed.", "The remaining notes are on the crystal's structure and ground state.", "In a chromate or an alkali metal's vanadate, the gap in r²SCAN can be too wide, as four were by 15 to 23% in our tests."], "structure": {"cell": {"a": 8.607, "b": 6.9, "c": 8.431, "beta": 119.31}, "sites": [["In", "4i", 0.1744, 0, 0.2082], ["Cr", "4i", 0.3528, 0, 0.6885], ["O", "4i", 0.1998, 0, 0.4724], ["O", "4i", 0.4515, 0, 0.2982], ["O", "8j", 0.1703, 0.3081, 0.2114], ["F", "4i", 0.1065, 0, 0.9325]], "relaxed_in": "r²SCAN", "starting_structure": "a calculated one from the Alexandria database", "slab": {"atoms": 42, "thickness_A": 22.1, "surface_cell": {"a": 5.52, "b": 5.52, "gamma": 102.6}}}, "values": {"surface_energy_J_per_m2": 0.54, "ionisation_energy_eV": 9.59, "electron_affinity_eV": 6.86, "ionisation_energy_hse06_eV": 10.42, "electron_affinity_hse06_eV": 6.59, "gap_at_face_eV": 2.59, "filled_surface_states_above_valence_top_eV": 0.14, "tensile_surface_stress_averaged_over_directions_N_per_m": 0.1, "outer_atoms_move_out_from_slab_middle_A": {"F": 0.46}}, "ground_state": {"method": "r²SCAN", "program": "dft", "energy_above_hull_meV_per_atom": 0, "magnetic_order": "none"}, "notes_on_the_results": {"notes": ["Another cut of this face gives 0.52 J/m²."]}, "run_times": {"this_property": ["The learned potential PET-OMat, first guess at the structure, which DFT may not use (14 atoms): 10 s on 4 vCPUs (AMD EPYC).", "The learned potential PET-OMat, screening and relaxations of candidate slabs, 3 runs (at most 128 atoms): from 1.9 min (1 face) to 13 min (14 faces) on 16 vCPUs (AMD EPYC), summing to 17 min.", "r²SCAN relaxation in a fixed cell, 8 runs (cell with vacuum): from 12 s (28 atoms, 9 k-points, 7 steps) to 47 s (70 atoms, 9 k-points, 7 steps) on 16 vCPUs, summing to 3.3 min.", "r²SCAN single point, 7 runs (cell with vacuum): from 13 s (42 atoms, 6 k-points) to 22 s (56 atoms, 12 k-points) on 16 vCPUs (AMD EPYC), summing to 2.0 min.", "r²SCAN single point, 8 runs: from 10 s (14 atoms, 54 k-points) to 29 s (28 atoms, 16 k-points, cell with vacuum) on 4 vCPUs (AMD EPYC), summing to 2.2 min.", "r²SCAN single point with band energies, 4 runs (cell with vacuum): from 28 s (42 atoms, 16 k-points, bands at 24 k-points) to 47 s (56 atoms, 12 k-points, bands at 29 k-points) on 16 vCPUs (AMD EPYC), summing to 2.4 min.", "r²SCAN single point with band energies, 2 runs (14 atoms, bands at 1 k-point): 8 s (48 k-points) and 8 s (45 k-points) on 4 vCPUs (AMD EPYC).", "HSE06 single point with band energies (14 atoms, 48 k-points, bands at 2 k-points): 12 s on 16 vCPUs (AMD EPYC).", "HSE06 single point, 4 runs (cell with vacuum): from 24 s (28 atoms, 9 k-points) to 68 s (42 atoms, 6 k-points) on 16 vCPUs (AMD EPYC), summing to 2.6 min.", "Together these used 7.5 vCPU-hours.", "These runs were for 4 cuts of its faces together."]}}